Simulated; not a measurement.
{"formula": "ZrFe4Ga8", "space_group": "I4/mmm", "property": "plasma frequency and Fermi velocity", "method": {"name": "r²SCAN", "program": "The DFT code and BoltzTraP2 26.3.1", "known_error": "In our tests on 28 metals, its plasma frequencies missed the measured ones by 13% in the median and were mostly too high, most of all in the magnets Fe and FeSn, at 1.7 and 2.6 times the measured."}, "notes": ["BoltzTraP2 interpolated the bands from 1728 irreducible k-points. The sums over the Fermi surface are at 300 K, without spin–orbit coupling, averaged over magnetic domains. The plasma frequency is Drude's, unscreened. All electrons are taken to have one mean free path λ, which isn't calculated. Correlations that make electrons heavier are left out.", "These are the figures of the magnetic order that is given, and can change much with that order.", "The remaining notes are on the crystal's structure and ground state.", "r²SCAN puts the magnetic metals Cr, Fe and Co too low in energy beside many of their compounds, so one that has been made can seem unstable, most of all where that element is among its competing phases.", "r²SCAN can give a metal moments that are too large, or that the real one lacks, and can choose the wrong order."], "caution": "The crystal's structure or ground state is in some doubt; see the notes after the results.", "values": {"plasma_frequency_eV": 2.45, "rms_fermi_velocity_1e5_m_per_s": 2.78, "resistivity_times_mean_free_path_1e-16_ohm_m2": 25.1, "lowest_plasma_frequency_eV": 2.21, "highest_plasma_frequency_eV": 2.56, "resistivity_times_mean_free_path_along_best_axis_1e-16_ohm_m2": 23.7, "resistivity_times_mean_free_path_along_worst_axis_1e-16_ohm_m2": 28.6}, "structure": {"cell": {"a": 8.588, "c": 5.048}, "sites": [["Zr", "2a", 0, 0, 0], ["Fe", "8f", 0.25, 0.25, 0.25], ["Ga", "8i", 0.3382, 0, 0], ["Ga", "8j", 0.2827, 0.5, 0]], "relaxed_in": "r²SCAN", "starting_structure": "a guess, made by putting other elements into another crystal's structure, and relaxing or resizing it with learned potentials"}, "ground_state": {"method": "r²SCAN", "program": "dft", "energy_above_hull_meV_per_atom": 51, "magnetic_order": "antiferromagnetic", "kind_of_order_is_decided_in_this_method": false}, "notes_on_the_results": {"notes": ["The plasma frequency is 2.56 eV in the ab plane and 2.21 along c, with a root mean square of 2.45. On their own k-mesh, these sums have 0.42 states per eV and atom at the Fermi level.", "The resistivity times λ is 23.7 × 10⁻¹⁶ Ω m² in the ab plane and 28.6 along c, with a harmonic mean of 25.1.", "The remaining notes are on the crystal's structure and ground state.", "The magnetic order is undecided, since the lowest states are too close to rank with confidence.", "In its magnetic order, a distortion strains the crystal by up to 0.7% and shifts atoms by up to 0.04 Å, which is averaged out in the structure that is given."]}, "run_times": {"this_property": ["r²SCAN single point with band energies, 14 runs (26 atoms, 250 k-points, spin-polarised): from 71 s (bands at 48 k-points) to 3.7 min (bands at 320 k-points) on 16 vCPUs (AMD EPYC), summing to 37 min.", "BoltzTraP2, band interpolation and Boltzmann transport, 5 runs (26 atoms, 20 bands): from 6 s (48 irreducible k-points) to 21 s (1,728 irreducible k-points) on 4 vCPUs (AMD EPYC), summing to 49 s.", "Together these used 10 vCPU-hours."]}}